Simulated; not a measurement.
{"material": "amorphous Zr₀.₇La₀.₃O₁.₅₉N₀.₁₈ on 4H-SiC", "family": "amorphous insulators on GaN and silicon carbide", "design": {"channel": "4H-SiC", "host": "Zr", "guest": "La", "share": 0.3, "nitrogen": 0.1}, "what": "one cell of amorphous Zr₀.₇La₀.₃O₁.₅₉N₀.₁₈", "formula": "La10Zr24N6O54", "method": "Quenched from the melt with the learned potential PET-MAD, which also gave the vibrations, and relaxed with its cell in r²SCAN (our DFT code). The gap with vibrations is from one snapshot, so its difference from the gap at rest is noisy. A gap is at Γ. It passes over one filled level for every 20 anions, and up to as many empty ones that are spread over fewer than ten atoms. The optical permittivity is from r²SCAN in VASP.", "check_against_measurements": {"summary": "Barriers for holes were compared with 18 photoemission values from three groups, mostly of simple oxides on GaN. A change of insulator within one group's values was 0.63 eV off, against 1.03 eV for predicting no change, but among the metal oxides alone it was hardly better than predicting no change. Barriers for electrons failed the same check (1.6 eV off, no better than no change), and oxynitrides, the interface's own dipole and the other properties are unchecked.", "properties": {"barrier for holes": {"bar": "missed, with an error in a change of 0.63 eV, where 0.5 was allowed and predicting no change gives 1.03", "least_change_taken_as_resolved": "0.65 eV"}}, "failed": {"barrier for electrons": "an error in a change of 1.63 eV, against a bar of 0.50 and 1.60 for predicting no change"}}, "known_limit": "Against 12 measured cases on GaN and SiC, ten of this method's conduction edges were within about 0.8 eV, as often high as low. MgO's was about 3 eV too low, and that of an oxide of Al and Ti 1.5 eV too high. So a change in the barrier for electrons between insulators was no better than predicting none.", "caveats": ["By our own rule, a cell is partly crystallised if its cations' strongest Bragg peak is over half a perfect crystal's. Glassy ones have 0.15 to 0.4 of it, and some lie between.", "The hybrid's gaps of these glasses can miss those of real films by about 2 eV either way. Silica's is 9.9 eV against a measured 8.9 (Afanas'ev and Stesmans, 2000), and MgO's barriers on GaN are 2.3 eV for holes and 0.1 for electrons, against a measured 1.2 and 2.8 (Supardan and colleagues, 2019)."], "quench_ps": 13.8, "partly_crystallised": false, "density_g_cm3": 5.228, "optical_permittivity_zz": 4.352, "gap_ev": {"r2scan": 3.611, "hse06": 4.499, "dielectric_dependent_pbe0": 5.081, "dielectric_dependent_pbe0_with_vibrations": 4.719}, "cations": {"La": {"anions_around": 7.1, "median_bond_angstrom": 2.501}, "Zr": {"anions_around": 5.75, "median_bond_angstrom": 2.111}}, "largest_force_left_ev_angstrom": 0.05, "structure_from_learned_potential": {"lattice_angstrom": [[11.265, 0.0, 0.0], [0.0, 11.265, 0.0], [0.0, 0.0, 11.265]], "sites_fractional": [["N", 0.6129, 0.6702, 0.279], ["Zr", 0.2779, 0.7516, 0.1737], ["O", 0.626, 0.1733, 0.0303], ["O", 0.9196, 0.9436, 0.6423], ["Zr", 0.4905, 0.2116, 0.647], ["Zr", 0.4622, 0.9437, 0.7185], ["N", 0.827, 0.5536, 0.2053], ["N", 0.4263, 0.3731, 0.5897], ["O", 0.1145, 0.4155, 0.4177], ["O", 0.7894, 0.3956, 0.9865], ["La", 0.986, 0.2194, 0.4215], ["O", 0.1291, 0.1018, 0.7998], ["Zr", 0.6174, 0.6472, 0.7539], ["O", 0.8307, 0.8067, 0.2063], ["Zr", 0.3482, 0.7156, 0.9007], ["La", 0.0377, 0.5273, 0.5713], ["Zr", 0.4625, 0.1715, 0.964], ["O", 0.5095, 0.2577, 0.8163], ["Zr", 0.6558, 0.4937, 0.2672], ["N", 0.5791, 0.0356, 0.6222], ["Zr", 0.1945, 0.9876, 0.9257], ["La", 0.9874, 0.857, 0.0836], ["O", 0.3441, 0.105, 0.6867], ["O", 0.6919, 0.4613, 0.7231], ["O", 0.6236, 0.9807, 0.3343], ["O", 0.6607, 0.2686, 0.5794], ["O", 0.41, 0.3391, 0.0184], ["O", 0.6317, 0.8784, 0.0674], ["O", 0.6802, 0.6224, 0.9466], ["O", 0.0937, 0.0412, 0.0691], ["La", 0.4471, 0.7027, 0.4213], ["O", 0.3426, 0.8475, 0.3037], ["N", 0.4286, 0.6979, 0.0679], ["O", 0.305, 0.1035, 0.0101], ["O", 0.845, 0.1979, 0.8296], ["O", 0.5581, 0.4949, 0.1166], ["O", 0.7282, 0.5359, 0.4372], ["O", 0.1934, 0.1846, 0.4978], ["Zr", 0.907, 0.7944, 0.782], ["Zr", 0.8504, 0.5575, 0.0257], ["La", 0.5993, 0.4121, 0.9246], ["La", 0.1292, 0.4552, 0.8915], ["O", 0.5206, 0.0164, 0.8831], ["O", 0.2037, 0.3884, 0.6977], ["O", 0.3839, 0.8524, 0.5727], ["Zr", 0.363, 0.5218, 0.6717], ["O", 0.5294, 0.4173, 0.3717], ["Zr", 0.6316, 0.1019, 0.4606], ["Zr", 0.6064, 0.4449, 0.5415], ["O", 0.4642, 0.1678, 0.4503], ["O", 0.2318, 0.8284, 0.0102], ["O", 0.7672, 0.7221, 0.7058], ["O", 0.8087, 0.9468, 0.8551], ["O", 0.028, 0.2502, 0.2156], ["O", 0.2505, 0.5767, 0.01], ["Zr", 0.1848, 0.2123, 0.669], ["La", 0.325, 0.3312, 0.3882], ["O", 0.1038, 0.7246, 0.1969], ["N", 0.5215, 0.601, 0.6027], ["O", 0.2787, 0.1551, 0.2726], ["La", 0.0759, 0.5202, 0.2423], ["O", 0.9748, 0.9805, 0.3571], ["O", 0.9548, 0.4539, 0.7629], ["O", 0.9973, 0.1964, 0.6455], ["O", 0.0302, 0.9157, 0.8677], ["La", 0.9068, 0.2396, 0.0474], ["Zr", 0.95, 0.0638, 0.7693], ["O", 0.1016, 0.2733, 0.9778], ["O", 0.0075, 0.4826, 0.0515], ["O", 0.5035, 0.7804, 0.8043], ["O", 0.2391, 0.6378, 0.7751], ["O", 0.8933, 0.378, 0.5409], ["Zr", 0.796, 0.9749, 0.2858], ["O", 0.9248, 0.7053, 0.9382], ["Zr", 0.6908, 0.0075, 0.975], ["O", 0.0357, 0.7373, 0.6602], ["Zr", 0.8018, 0.6901, 0.3451], ["O", 0.2866, 0.8741, 0.7928], ["O", 0.7978, 0.8481, 0.4337], ["O", 0.2437, 0.3822, 0.185], ["O", 0.4525, 0.5515, 0.8339], ["Zr", 0.9755, 0.8591, 0.4898], ["Zr", 0.1849, 0.206, 0.1297], ["Zr", 0.2216, 0.7814, 0.6422], ["Zr", 0.839, 0.3404, 0.7017], ["O", 0.8248, 0.0364, 0.1084], ["La", 0.3087, 0.0146, 0.4242], ["O", 0.153, 0.8959, 0.5212], ["O", 0.2687, 0.6297, 0.5481], ["O", 0.7933, 0.1383, 0.3813], ["O", 0.9695, 0.6794, 0.4257], ["Zr", 0.3705, 0.4957, 0.1115], ["O", 0.3191, 0.5932, 0.265], ["Zr", 0.6009, 0.7081, 0.0965]]}, "structure_after_r2scan": {"lattice_angstrom": [[11.26, 0.045, -0.084], [0.045, 11.216, -0.049], [-0.084, -0.049, 11.386]], "sites_fractional": [["N", 0.6108, 0.6731, 0.28], ["Zr", 0.2784, 0.7536, 0.1726], ["O", 0.6265, 0.1746, 0.028], ["O", 0.9175, 0.9428, 0.6444], ["Zr", 0.4945, 0.2114, 0.6471], ["Zr", 0.4619, 0.9425, 0.7169], ["N", 0.8226, 0.5529, 0.2042], ["N", 0.4282, 0.3717, 0.588], ["O", 0.1141, 0.4154, 0.4166], ["O", 0.7943, 0.3973, 0.9802], ["La", 0.9853, 0.2203, 0.4201], ["O", 0.133, 0.1014, 0.798], ["Zr", 0.6171, 0.6462, 0.7578], ["O", 0.8312, 0.8081, 0.2077], ["Zr", 0.3494, 0.7158, 0.9007], ["La", 0.0375, 0.527, 0.5709], ["Zr", 0.462, 0.1711, 0.9624], ["O", 0.5059, 0.2573, 0.816], ["Zr", 0.6532, 0.4951, 0.2705], ["N", 0.5766, 0.0321, 0.6186], ["Zr", 0.1947, 0.9869, 0.9253], ["La", 0.9842, 0.8605, 0.0809], ["O", 0.3458, 0.1035, 0.6816], ["O", 0.6923, 0.4608, 0.7234], ["O", 0.6252, 0.9846, 0.3297], ["O", 0.6613, 0.2676, 0.5812], ["O", 0.4098, 0.3408, 0.0144], ["O", 0.6334, 0.8762, 0.0612], ["O", 0.6795, 0.6216, 0.9483], ["O", 0.0939, 0.0411, 0.0683], ["La", 0.4431, 0.6957, 0.4218], ["O", 0.3416, 0.8457, 0.3063], ["N", 0.4286, 0.696, 0.0686], ["O", 0.3049, 0.1051, 0.0107], ["O", 0.8484, 0.1997, 0.828], ["O", 0.5589, 0.4939, 0.1175], ["O", 0.7269, 0.5376, 0.437], ["O", 0.1908, 0.1828, 0.498], ["Zr", 0.9073, 0.7943, 0.7829], ["Zr", 0.8506, 0.5589, 0.0275], ["La", 0.5998, 0.4104, 0.9247], ["La", 0.1273, 0.4541, 0.8923], ["O", 0.522, 0.017, 0.8803], ["O", 0.2059, 0.3864, 0.7009], ["O", 0.382, 0.8474, 0.5744], ["Zr", 0.3634, 0.5188, 0.6737], ["O", 0.5233, 0.4272, 0.3733], ["Zr", 0.6308, 0.1006, 0.4602], ["Zr", 0.6072, 0.4457, 0.5422], ["O", 0.4643, 0.168, 0.4487], ["O", 0.2363, 0.829, 0.0088], ["O", 0.7641, 0.7243, 0.7108], ["O", 0.8122, 0.9489, 0.857], ["O", 0.0279, 0.2501, 0.2156], ["O", 0.254, 0.5737, 0.0054], ["Zr", 0.1857, 0.2102, 0.6677], ["La", 0.3237, 0.3285, 0.3891], ["O", 0.1043, 0.7281, 0.1911], ["N", 0.5209, 0.5995, 0.6051], ["O", 0.2746, 0.1503, 0.2754], ["La", 0.0804, 0.5225, 0.243], ["O", 0.9725, 0.9838, 0.3635], ["O", 0.9565, 0.4582, 0.7613], ["O", 0.9977, 0.1963, 0.6455], ["O", 0.0324, 0.9162, 0.8669], ["La", 0.9072, 0.2385, 0.0476], ["Zr", 0.9523, 0.0647, 0.7683], ["O", 0.0998, 0.2732, 0.9808], ["O", 0.0097, 0.4875, 0.0543], ["O", 0.5027, 0.7804, 0.8058], ["O", 0.2409, 0.638, 0.7748], ["O", 0.8915, 0.3782, 0.5422], ["Zr", 0.7971, 0.9785, 0.286], ["O", 0.9234, 0.7063, 0.9376], ["Zr", 0.6916, 0.007, 0.9737], ["O", 0.0348, 0.7374, 0.6593], ["Zr", 0.8013, 0.6921, 0.3442], ["O", 0.2862, 0.8751, 0.7924], ["O", 0.7974, 0.8502, 0.4326], ["O", 0.2485, 0.3789, 0.1861], ["O", 0.4553, 0.5506, 0.8331], ["Zr", 0.974, 0.8596, 0.4931], ["Zr", 0.1846, 0.2029, 0.1319], ["Zr", 0.2214, 0.7797, 0.6432], ["Zr", 0.8416, 0.3414, 0.7022], ["O", 0.825, 0.0369, 0.1098], ["La", 0.3083, 0.012, 0.4282], ["O", 0.1517, 0.8947, 0.5229], ["O", 0.2669, 0.6249, 0.5503], ["O", 0.7909, 0.1428, 0.3811], ["O", 0.9695, 0.679, 0.4252], ["Zr", 0.3715, 0.4937, 0.1105], ["O", 0.314, 0.5945, 0.2619], ["Zr", 0.601, 0.7077, 0.0982]]}, "run_times": ["r²SCAN and HSE06 on the channel's crystal in our DFT code (8 atoms): 8 s on 16 vCPUs (Intel Xeon).", "melt, quench and vibrations of the glass with PET-MAD, 6 runs (94 atoms): 1,586 to 2,469 s each on 4 vCPUs (AMD EPYC).", "r²SCAN relaxation of the glass in our DFT code, 6 runs (94 atoms): 248 to 371 s each on 16 vCPUs (Intel Xeon).", "levels of the glass in our DFT code, once with HSE06 and twice with dielectric-dependent PBE0, 6 runs (94 atoms): 337 to 538 s each on 16 vCPUs (Intel Xeon).", "melt and quench of the insulator on the channel with PET-MAD, 10 runs (271 atoms): 1,190 to 2,723 s each on 16 vCPUs (AMD EPYC).", "r²SCAN relaxation of the stack in our DFT code, 10 runs (367 atoms): 217 to 417 s each on 16 vCPUs (Intel Xeon)."]}